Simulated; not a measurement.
{"formula": "TlMgTiCl6", "space_group": "Cc", "property": "magnetic ground state among collinear orders", "method": {"name": "r²SCAN+U+rVV10 (U = 1.4 eV on Ti)", "program": "dft", "known_error": "On oxides and halides with a U in our tests, it told rightly whether a magnet has a net moment or is an antiferromagnet in 158 of 184, missed measured ordered moments by 0.3 μB on average, and gave an order to 10 of 11 that really have none. Its competing phases and elements may have used any of our builds. Put on one zero, their energies agreed within 0.13 meV per atom in nine of ten, but about one magnetic run in fifty ended in another state."}, "notes": ["The moments are spins alone, and a site's is that within a sphere whose radius is about 0.4 of its atom's shortest bond.", "The values with spin–orbit coupling rest on a further run, with no atom moved and the spins started along c. All the others leave it out.", "The crystal's structure is within 0.1 Å of space group P-31c.", "In our tests on five chlorides and bromides, the gap in r²SCAN with a U was up to 1.5 eV too narrow.", "A U can give moments to a compound with one d electron that really has none, as it does the metal SrVO₃, and VO₂, whose ions really pair.", "With a U, an order of the d orbitals can distort a crystal far more than it really does."], "caution": "Some of these results are doubtful; see the notes after them.", "structure": {"cell": {"a": 6.427, "b": 11.132, "c": 13.768, "beta": 90.06}, "sites": [["Tl", "4a", 0, 0.0003, 0], ["Mg", "4a", 0.0058, 0.3348, 0.75], ["Ti", "4a", 0.0021, 0.3328, 0.25], ["Cl", "4a", 0.1266, 0.4973, 0.1463], ["Cl", "4a", 0.1844, 0.1873, 0.1491], ["Cl", "4a", 0.1941, 0.1845, 0.6484], ["Cl", "4a", 0.3124, 0.3143, 0.3512], ["Cl", "4a", 0.3183, 0.3115, 0.8538], ["Cl", "4a", 0.3745, 0.0047, 0.8513]], "relaxed_in": "r²SCAN+U+rVV10 (U = 1.4 eV on Ti)", "starting_structure": "a calculated one from the Alexandria database"}, "values": {"magnetic_order": "ferromagnetic", "kind_of_order_is_decided_in_this_method": false, "net_moment_μB_per_formula_unit": 1.0, "magnetisation_T": 0.047, "site_moments_μB": {"Ti": 0.84}, "with_spin_orbit": {"sizes_of_spin_moments_μB": {"Ti": 0.84}, "net_spin_moment_μB_per_formula_unit": 1.0}, "without_it_on_the_same_k_points": {"sizes_of_spin_moments_μB": {"Ti": 0.84}, "net_spin_moment_μB_per_formula_unit": 1.0}}, "ground_state": {"method": "r²SCAN+U+rVV10", "program": "dft", "energy_above_hull_meV_per_atom": 22}, "notes_on_the_results": {"notes": ["The lowest orders that were compared lie within 1 meV per magnetic atom of each other, so in this method the crystal would order only below about 10 K, if at all, unless other pairs of spins couple more strongly.", "The crystal's relaxation began in space group P-31c with 18 atoms in the primitive cell, and didn't keep that symmetry.", "The magnetic order is undecided, since the lowest states are too close to rank with confidence. One of them has opposed spins and no net moment, and the values are for another.", "This is the lowest state found from 11 collinear starts. The gap depends on the order: in r²SCAN+U+rVV10 and on the same k-points, another state, with opposed spins and no net moment, has a gap that is 0.07 eV wider.", "The electrons with a U may settle in several states, and this is the lowest that a search found in this cell. The orbitals with a U have less symmetry than the starting structure, and the atoms were free to follow."]}}